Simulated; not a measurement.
{"material": "amorphous B₅₇Ge₄₃ oxide", "family": "silicate glasses and oxynitrides", "design": {"base": "B", "second": "Ge", "second_percent": 43, "third": null, "third_percent": 0, "fourth": null, "fourth_percent": 0, "nitrogen": 0}, "nominal_atomic_percent": {"B": 20.99, "Ge": 15.84, "O": 63.17}, "method": "One cell of this glass, which learned potentials quenched from the melt and DFT then relaxed. One cell's values scatter about the glass's. Springs kept the hot anions from pairing. So fast a quench leaves more disorder than a real glass has, and the composition may really crystallise or unmix. VASP then calculated the cells in r²SCAN+rVV10 at one k-point, without spin. A cell counts as relaxed if no force is over 0.15 eV/Å. A learned potential proposes how the ions follow a strain or a field, and directions in which it slides are pinned. That can leave one cell's modulus a fifth too high. The moduli are Voigt's averages, an upper bound. Neighbours are counted within 1.32 times the cation's usual distance to its three nearest anions, and their means are over the cations. The mean bond length averages each kind of bond's median. The formation energy is from the elements' crystals and molecules, whose runs had their own cutoff and k-meshes, with no correction. The electrons' responses are plain r²SCAN's. The spectrum is of independent electrons on a finer mesh, with the empty bands raised by HSE06's shift. Tauc's line is fitted where α is 30,000 to 200,000 per cm, and no gap is given where it ends well below the cells' lowest transitions. The index is at 633 nm, from ε∞ in a finite field, with that spectrum's dispersion.", "check_against_measurements": {"summary": "Against measurements on dense films and bulk glasses of oxides and oxynitrides, this method's mean error, and its root-mean-square error in a change, were: density 1% low and 5% (45 cases); Young's modulus 18% low and 21% (29 cases); index 1% high and 3% (34 cases); dielectric constant κ 3% low and 37% (76 cases); Tauc gap 13% low and 23% (31 cases, and 1 with no value). Over amorphous materials of all sorts, they were 1% high and 2% for 50 bond lengths, and 1% high and 13% for 53 coordination numbers. No formation energy or thermal conductivity was compared.", "properties": {"density": {"bar": "met", "least_change_taken_as_resolved": "12%"}, "Young's modulus": {"bar": "missed, with an error in a change of 21% (23% among films), against a bar of 11% and 64% for predicting no change", "least_change_taken_as_resolved": "26%"}, "refractive index": {"bar": "missed, with an error in a change of 4.1% among films, against a bar of 3.5% and 19% for predicting no change", "least_change_taken_as_resolved": "7%"}, "dielectric constant κ": {"bar": "missed, with an error in a change of 37% (45% among films), against a bar of 15% and 90% for predicting no change", "least_change_taken_as_resolved": "57%"}, "Tauc gap": {"bar": "missed, with an error in a change of 23%, against a bar of 9% and 39% for predicting no change", "least_change_taken_as_resolved": "26%"}, "mean bond length": {"bar": "missed, with an error in a change of 2.7% among films, against a bar of 2% and 22% for predicting no change", "least_change_taken_as_resolved": "4%"}, "mean coordination number": {"bar": "missed, with an error in a change of 13% (15% among films), against a bar of 10% and 69% for predicting no change", "least_change_taken_as_resolved": "17%"}}}, "atoms_in_the_cell": {"B": 20, "Ge": 16, "O": 62}, "density_g_per_cm3": 2.91, "youngs_modulus_gpa": 43.714, "mean_coordination": 3.5, "mean_bond_length_angstrom": 1.568, "formation_energy_ev_per_atom": -2.088, "static_dielectric_constant": 4.637, "refractive_index": 1.565, "tauc_gap_ev": 5.551, "bulk_modulus_gpa": 27.57, "shear_modulus_gpa": 17.688, "electronic_dielectric_constant": 2.411, "hse06_gap_between_levels_at_gamma_ev": 5.015, "failures": [], "structure_from_the_learned_potential": {"cubic_cell_side_angstrom": 11.191, "positions_angstrom": {"B": [[2.863, 4.013, 7.889], [2.568, 10.868, 2.385], [8.626, 0.414, 1.904], [6.821, 10.926, 0.317], [8.34, 5.374, 9.376], [0.311, 9.992, 8.18], [1.254, 7.826, 8.978], [2.02, 0.054, 0.163], [5.752, 1.487, 1.554], [2.359, 6.326, 7.365], [1.504, 5.786, 10.421], [0.51, 9.028, 4.181], [8.937, 3.067, 9.937], [7.586, 4.718, 6.353], [5.493, 9.101, 10.253], [8.593, 2.705, 1.057], [7.023, 8.869, 3.756], [3.882, 10.804, 9.766], [2.284, 4.799, 2.956], [6.459, 6.87, 6.829]], "Ge": [[4.437, 9.333, 3.81], [6.306, 6.411, 10.891], [2.56, 7.075, 4.625], [10.348, 4.726, 5.775], [0.709, 3.252, 3.424], [5.151, 3.875, 3.246], [10.579, 0.398, 3.837], [3.762, 4.465, 0.418], [7.888, 9.193, 6.27], [7.979, 5.323, 2.262], [10.816, 4.475, 8.789], [4.499, 0.966, 3.836], [4.95, 4.754, 6.189], [9.522, 7.372, 4.262], [2.658, 1.964, 9.729], [9.416, 0.68, 7.01]], "O": [[0.688, 9.132, 9.044], [1.2, 4.31, 2.085], [2.107, 3.017, 8.476], [2.979, 0.872, 2.924], [6.757, 4.599, 3.263], [8.275, 10.536, 7.346], [7.078, 9.757, 4.814], [10.744, 8.382, 3.469], [8.035, 4.076, 9.711], [2.226, 3.888, 4.1], [9.3, 5.854, 3.242], [5.722, 0.61, 2.617], [5.477, 2.805, 1.706], [7.511, 6.103, 6.337], [3.431, 2.883, 10.985], [9.416, 10.903, 2.743], [3.143, 9.657, 2.647], [3.171, 10.612, 10.933], [1.423, 1.004, 10.543], [0.607, 10.405, 4.217], [1.487, 8.413, 4.91], [5.232, 6.298, 7.041], [9.579, 5.734, 8.925], [2.231, 6.195, 3.192], [4.117, 7.88, 4.684], [6.489, 9.762, 10.893], [1.081, 7.066, 10.049], [2.625, 5.718, 11.162], [4.463, 10.759, 4.868], [8.023, 10.874, 0.938], [8.676, 4.038, 1.262], [10.068, 2.933, 9.172], [6.493, 3.923, 6.419], [8.755, 2.21, 10.97], [4.688, 9.791, 9.375], [1.584, 10.95, 1.404], [4.839, 2.544, 4.42], [0.72, 4.71, 10.138], [4.615, 5.073, 4.53], [5.284, 4.996, 10.976], [9.349, 8.412, 5.795], [7.386, 6.333, 9.505], [6.662, 8.194, 7.061], [9.672, 0.801, 5.279], [3.848, 3.691, 7.048], [2.597, 5.324, 8.269], [2.587, 6.076, 6.072], [5.911, 8.96, 2.94], [7.913, 7.885, 3.555], [0.244, 4.5, 7.173], [3.707, 4.51, 2.202], [10.629, 3.509, 4.586], [8.48, 1.781, 2.061], [0.254, 1.643, 2.975], [1.859, 7.531, 7.81], [7.298, 6.494, 1.125], [5.296, 7.77, 10.451], [11.115, 10.909, 7.436], [6.042, 0.882, 0.335], [8.81, 4.134, 6.388], [3.74, 0.758, 9.032], [10.62, 6.349, 5.328]]}}, "structure_relaxed_by_dft": {"cubic_cell_side_angstrom": 11.059, "positions_angstrom": {"B": [[2.738, 4.084, 7.784], [2.607, 10.8, 2.359], [8.433, 0.393, 2.148], [6.777, 10.605, 0.522], [7.966, 4.908, 9.079], [0.801, 10.57, 9.072], [1.295, 7.962, 9.02], [2.211, 10.919, 0.053], [5.712, 1.431, 1.593], [2.326, 6.425, 7.391], [1.227, 5.779, 10.268], [0.472, 8.884, 3.962], [8.778, 2.683, 9.533], [7.452, 4.688, 6.246], [5.54, 8.946, 10.079], [8.437, 2.474, 0.774], [7.019, 8.683, 3.935], [4.145, 10.8, 9.573], [2.301, 4.794, 2.923], [6.486, 6.834, 6.937]], "Ge": [[4.452, 9.312, 3.858], [5.87, 6.112, 10.513], [2.538, 7.038, 4.606], [10.12, 4.692, 5.602], [0.718, 3.242, 3.29], [5.131, 3.895, 3.181], [10.55, 0.468, 3.929], [3.334, 4.354, 0.405], [7.878, 9.221, 6.567], [7.765, 5.082, 1.859], [10.559, 4.348, 8.588], [4.432, 1.051, 3.888], [4.826, 4.877, 6.099], [9.493, 7.037, 3.581], [2.617, 1.931, 9.461], [9.906, 10.784, 6.862]], "O": [[1.116, 9.305, 9.358], [1.273, 4.266, 1.959], [1.972, 3.013, 8.299], [2.928, 0.94, 2.934], [6.816, 4.481, 3.188], [8.206, 10.776, 7.422], [7.064, 9.495, 5.049], [10.575, 8.324, 3.146], [7.756, 3.559, 9.243], [2.166, 3.887, 4.076], [9.277, 5.814, 2.356], [5.672, 0.617, 2.713], [5.412, 2.755, 1.663], [7.476, 6.078, 6.334], [2.908, 2.688, 10.99], [9.041, 10.969, 3.273], [3.219, 9.605, 2.612], [3.477, 10.597, 10.788], [1.434, 0.488, 9.997], [0.669, 10.247, 3.92], [1.28, 8.217, 4.816], [5.188, 6.397, 6.992], [9.19, 5.436, 8.778], [2.173, 6.184, 3.162], [4.032, 7.915, 4.767], [6.465, 9.433, 10.949], [0.807, 7.037, 9.865], [2.332, 5.725, 0.001], [4.417, 10.721, 4.944], [7.894, 10.533, 1.305], [8.352, 3.835, 0.781], [9.968, 2.708, 8.842], [6.319, 3.965, 6.318], [8.676, 1.855, 10.627], [4.976, 9.836, 9.163], [1.702, 10.854, 1.268], [4.765, 2.643, 4.414], [0.508, 4.649, 9.981], [4.604, 5.188, 4.403], [4.775, 4.747, 10.546], [9.679, 9.097, 6.27], [6.935, 5.797, 9.172], [6.854, 8.092, 7.411], [10.35, 0.887, 5.637], [3.733, 3.786, 6.951], [2.458, 5.355, 8.257], [2.56, 6.115, 6.094], [5.955, 8.856, 3.085], [7.882, 7.665, 3.712], [0.165, 4.606, 6.981], [3.667, 4.52, 2.158], [10.381, 3.633, 4.261], [8.391, 1.753, 1.935], [0.243, 1.625, 2.873], [1.945, 7.661, 7.853], [6.781, 6.213, 0.94], [5.131, 7.644, 10.084], [0.03, 0.04, 8.129], [6.041, 0.729, 0.427], [8.629, 4.012, 6.184], [3.854, 0.868, 8.831], [10.117, 6.348, 5.066]]}}, "run_times": ["melt and quench on the learned potential PET-MAD-S 1.6 (with VASP's single points, to correct its pressure), 6 runs (98 to 103 atoms): 5,451 to 23,167 s each on 4 vCPUs (AMD EPYC).", "r²SCAN+rVV10 relaxation in VASP, 6 runs (98 to 103 atoms): 316 to 10,839 s each on 16 vCPUs (AMD EPYC, Intel Xeon).", "r²SCAN response to a field in VASP, 4 runs (98 to 103 atoms): 1,157 to 2,256 s each on 16 vCPUs (AMD EPYC, Intel Xeon).", "r²SCAN+rVV10 force constants in VASP, 4 runs (98 to 103 atoms): 1,189 to 1,514 s each on 16 vCPUs (AMD EPYC, Intel Xeon).", "r²SCAN+rVV10 elastic constants in VASP, 6 runs (98 to 103 atoms): 1,864 to 4,694 s each on 16 vCPUs (AMD EPYC, Intel Xeon).", "HSE06 levels in VASP, 4 runs (98 to 103 atoms): 196 to 295 s each on 16 vCPUs (AMD EPYC).", "r²SCAN optical spectrum in VASP, 4 runs (98 to 103 atoms): 435 to 1,428 s each on 16 vCPUs (AMD EPYC, Intel Xeon).", "r²SCAN response to a field in VASP (again, by damped steps, as the Born charges had missed their sum rule), 2 runs (98 to 103 atoms): 1,356 to 3,359 s each on 16 vCPUs (AMD EPYC)."]}